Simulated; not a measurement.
{"formula": "Ni2SbTe2", "space_group": "P6_3/mmc", "property": "optical response and colour of a metal", "method": {"name": "r²SCAN+rVV10", "program": "dft", "known_error": "In our tests on 21 metals, its reflectance near 633 nm missed the measured one by 4 percentage points in the median, but by 19 to 28 in copper, TiN and AuAl₂, and in an earlier test by 38 in VN."}, "notes": ["The spectrum is that of independent particles, without local fields or spin–orbit coupling. The free electrons' damping isn't calculated, but taken as 0.1 eV. The transitions between bands are smeared by 0.1 eV, and their lifetimes, which would smooth peaks and dips, are left out.", "A reflectance is a flat surface's at normal incidence, and the colour is that of its mirror reflection in daylight. They and ε are means over polarisations. The film is free-standing and has that mean ε, and the sunlight is AM1.5G. The sphere is far smaller than the wavelength, and a value for a range is a mean over photon energy.", "Local fields would change ε most for light polarised perpendicular to its layers.", "The lowest plasmon is taken as the first energy at which ε₁ rises through zero with an ε₂ under 2, or under 5 if that zero is sharp. The strongest peak of energy loss can lie far higher. Over 8 eV ε₁ often grazes zero, so the plasmon can be many eV wide, and another zero could have counted. Its energy hasn't been tested against measurement."], "values": {"unscreened_plasma_energy_of_free_electrons_eV": 3.65, "least_unscreened_plasma_energy_over_polarisations_eV": 2.62, "polarisation_of_plasmon_and_onset": "across c", "lowest_plasmon_eV": 18.2, "interband_onset_eV": null, "reflectance_percent": {"450 nm": 58, "550 nm": 56, "633 nm": 59, "650 nm": 59}, "permittivity_at_633_nm": {"ε1": -2.0, "ε2": 27}, "interband_ε2": {"0.5 eV": 52, "0.75 eV": 37, "1 eV": 36, "1.25 eV": 40, "1.5 eV": 19, "2 eV": 25, "3 eV": 12, "5 eV": 8.9}, "plasmonic_quality_−ε1/ε2_at_633_nm": 0.07, "colour_CIELAB": {"L*": 80, "a*": 1, "b*": 0, "C*": 1}, "sunlight_absorbed_by_an_opaque_piece_percent": 41, "daylight_through_a_10_nm_film_percent": 21, "width_of_hyperbolic_range_eV": 0.0, "absorption_of_a_small_sphere_in_water_um2_per_um3": {"400 to 700 nm": 15, "700 to 1350 nm": 5.0}, "mean_interband_ε2_from_800_to_2500_nm": 36}, "structure": {"cell": {"a": 3.89, "c": 15.898}, "sites": [["Ni", "4e", 0, 0, 0.1675], ["Sb", "2c", "1/3", "2/3", 0.25], ["Te", "4f", "1/3", "2/3", 0.5914]], "relaxed_in": "r²SCAN+rVV10", "starting_structure": "a measured one from the Crystallography Open Database"}, "ground_state": {"method": "r²SCAN+rVV10", "program": "dft", "energy_above_hull_meV_per_atom": 0, "magnetic_order": "none"}, "notes_on_the_results": {"notes": ["The free electrons' plasma energy is 3.65 eV (4.1 across c and 2.6 along c). The plasmon is given for light polarised across c, where the crystal conducts best. That polarisation's ε₁ first rises through zero at 0.81 eV, but with an ε₂ of 37 that is too damped to count as a plasmon. The lowest zero that is sharp, or has little loss, is the plasmon at 18.20 eV.", "Up to 8 eV, the mean ε₂ of the transitions between bands has local peaks of 42 at 1.1 eV, 29 at 1.9 eV and 10 at 4.5 eV. For light polarised across c, the ε₂ of the transitions between bands is already over 1 at 0.3 eV, the lowest energy that is looked at, so no onset is given. A clear window, in which it stays under 1 just above the plasmon, is looked for only where the plasmon lies under 5 eV.", "At 633 nm, by axis, ε is −4.1 + 30i across c and 2.1 + 20i along c. Depending on the polarisation, it reflects 63% across c and 52% along c, a contrast of 10 points by the unrounded values.", "Between 0.5 and 5 eV, a small sphere of it in water absorbs with its most prominent peak at 3.88 eV, where its cross-section for each volume is 57 μm² per μm³ and ε is −1.8 + 6.2i. The sphere's plasmon needs ε₁ near −3.5 and a small ε₂.", "From 1.89 eV to 2.58 eV, ε₁ is negative for one polarisation and positive for another, and that is the widest of several such stretches. But to count as hyperbolic it has to be larger in size than ε₂ in both, and no such range is 0.05 eV wide. Within that stretch it comes nearest at 2.42 eV, where ε is −6.8 + 20i across c and 6.9 + 21i along c."]}, "run_times": {"this_property": ["r²SCAN+rVV10 single point with independent-particle optics (10 atoms, 363 k-points, 80 empty bands): 15 min on 4 vCPUs (AMD EPYC)."]}}